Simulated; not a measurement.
{"formula": "FrTiBr3", "space_group": "C2/m", "property": "band gap", "method": {"name": "HSE06, without phonons or spin–orbit coupling, but for the values that name the coupling", "program": "dft", "known_error": "In our tests on 44 magnetic insulators of 3d metals, HSE06 missed the measured gap, mostly an edge of absorption, by 0.7 eV on average, and was usually too wide."}, "notes": ["Whether the gap is direct is judged in the zone of the magnetic cell, which is twice as large as the crystal's primitive cell and folds its bands.", "HSE06 can hold up moments and open a false gap in a compound that is really a metal, as many with one d electron or a mixed valence are.", "That is with the moments along c, and is only an estimate, since a magnet's band edges may be other states in the two methods.", "The remaining notes are on the crystal's structure and ground state.", "The crystal's structure is within 0.1 Å of space group P6_3/mmc.", "Nearly all the compounds of Fr from which the hull is built are copies of like elements' compounds, so a missing competing phase is likelier than usual.", "r²SCAN+U+rVV10 can choose the wrong magnetic order, or give one to a crystal that really has none.", "With a U, an order of the d orbitals can distort a crystal far more than it really does."], "caution": "The crystal's structure or ground state is in some doubt; see the notes after the results.", "values": {"band_gap_eV": 2.33, "gap_type": "indirect, but nearly direct", "least_direct_gap_eV": 2.36, "band_gap_with_spin_orbit_eV": 2.32, "sizes_of_the_largest_moments_within_atomic_spheres_μB": {"Ti": 1.65}}, "structure": {"cell": {"a": 13.28, "b": 7.641, "c": 6.511, "beta": 90.17}, "sites": [["Fr", "4i", 0.3331, 0, 0.2493], ["Ti", "2a", 0, 0, 0], ["Ti", "2c", 0, 0, 0.5], ["Br", "4i", 0.1634, 0, 0.7513], ["Br", "8j", 0.081, 0.2459, 0.2531]], "relaxed_in": "r²SCAN+U+rVV10 (U = 1.4 eV on Ti)", "starting_structure": "a guess, made by putting other elements into another crystal's structure, with its cell estimated from like compounds, by learned potentials and a fit to DFT's volumes"}, "ground_state": {"method": "r²SCAN+U+rVV10", "program": "dft", "energy_above_hull_meV_per_atom": 0, "band_gap_eV": 1.92, "band_gap_with_spin_orbit_eV": 1.91, "magnetic_order": "antiferromagnetic", "kind_of_order_is_decided_in_this_method": false}, "notes_on_the_results": {"notes": ["The gap with spin–orbit coupling is HSE06's, less the 0.01 eV that the coupling takes from the gap in r²SCAN+U+rVV10 on this structure.", "The remaining notes are on the crystal's structure and ground state.", "The crystal's relaxation began in space group P6_3/mmc with 10 atoms in the primitive cell, and didn't keep that symmetry.", "The magnetic order is undecided, since the lowest states are too close to rank with confidence.", "The gap depends on the order: in r²SCAN+U+rVV10 and on the same k-points, another state, with a net moment of 2.0 μB per formula unit, has a gap that is 0.11 eV narrower."]}, "run_times": {"this_property": ["HSE06 single point with band energies, 2 runs (20 atoms, 9 k-points, bands at 4 k-points, spin-polarised): 74 to 77 s each on 32 vCPUs (Intel Xeon).", "PBEsol+U single point, 2 runs (20 atoms, 4 k-points, spin-polarised): 24 s to 4.2 min each on 4 vCPUs (Intel Xeon).", "PBEsol+U search for the lowest filling of the orbitals (20 atoms, 4 k-points, spin-polarised, light settings): 5.2 min on 4 vCPUs (Intel Xeon).", "Together these used 2.0 vCPU-hours."]}}